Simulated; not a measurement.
{"formula": "Ti15TaO32", "space_group": "P-4m2", "property": "surface energy and work function", "of": {"face": "(0 0 1)", "terminations": ["4 O, with Ti3Ta at 0.41 Å beneath it as cut", "4 O, with 4 Ti at 0.44 Å, 4 O at 0.82 Å, 4 O at 2.40 Å, 4 Ti at 2.81 Å, 4 O at 3.21 Å, 4 O at 4.79 Å and 4 Ti at 5.18 Å beneath it as cut"]}, "method": {"name": "r²SCAN+U (U = 1.4 eV on Ti) on a slab", "program": "dft", "known_error": "In our r²SCAN tests, work functions were 0.2 eV too low on average and up to 0.7 (37 faces of 16 crystals), and five elements' mean surface energies within 21% of measurement; compounds' are untested. No slab in those tests had a U."}, "notes": ["The surface stress is rough: in our test on one face of a metal, it went from 0.8 to 1.9 N/m with the mesh and the thickness.", "The cut breaks 12.1 Ti–O (1.97 to 2.05 Å) and 1.7 Ta–O (2.01 Å) bonds per nm², for the two new faces together.", "The slab's two sides differ, so its energy and stress are their means, and any pair of numbers is in the order of the terminations.", "With a U, the d or f electrons at a face may have several states, and no other was sought.", "The slab is bare and stoichiometric. A learned potential (PET-OMat) chose its cut and starting positions, from which r²SCAN+U relaxed it, with its middle held. A reconstruction may have been missed, and no other thickness was tried.", "The values leave out spin–orbit coupling."], "caution": "The crystal's structure or ground state is in some doubt; see the notes after the results.", "values": {"mean_surface_energy_J_per_m2": 1.26, "work_function_eV": [3.54, 4.03], "mean_tensile_surface_stress_averaged_over_directions_N_per_m": 2.8, "outer_atoms_move_out_from_slab_middle_A": [{"O": 0.09}, {"O": 0.05}]}, "structure": {"cell": {"a": 7.603, "c": 9.606}, "sites": [["Ti", "1a", 0, 0, 0], ["Ti", "2g", 0, 0.5, 0.0017], ["Ti", "4i", 0.2478, 0.2478, 0.5], ["Ti", "4j", 0.2492, 0, 0.7506], ["Ti", "4k", 0.2456, 0.5, 0.7428], ["Ta", "1b", 0.5, 0.5, 0], ["O", "2e", 0, 0, 0.207], ["O", "2f", 0.5, 0.5, 0.2091], ["O", "2g", 0, 0.5, 0.2064], ["O", "2g", 0, 0.5, 0.7915], ["O", "4j", 0.2495, 0, 0.5425], ["O", "4j", 0.2504, 0, 0.9575], ["O", "4k", 0.2491, 0.5, 0.9565], ["O", "4k", 0.2489, 0.5, 0.5418], ["O", "8l", 0.2498, 0.2497, 0.7068]], "relaxed_in": "r²SCAN+U (U = 1.4 eV on Ti)", "starting_structure": "a guess, made by putting other elements into another crystal's structure, and relaxing or resizing it with learned potentials", "slab": {"atoms": 96, "thickness_A": 19.2, "surface_cell": {"a": 7.6, "b": 7.6, "gamma": 90.0}}}, "ground_state": {"method": "r²SCAN+U", "program": "dft", "energy_above_hull_meV_per_atom": 1, "magnetic_order": "none"}, "notes_on_the_results": {"notes": ["Another cut of this face gives 1.28 J/m², as the mean of its two sides.", "The remaining notes are on the crystal's structure and ground state.", "The ground state's Fermi level lies about 0.4 eV above a gap of about 2.8 eV, with 1 electron between them for every 48 atoms. A functional without exact exchange, or a high symmetry, can spread out a carrier that the real crystal traps.", "The crystal comes out as a metal with its U, which suits insulators: a U favours moments, and an order of charges or orbitals that would open a gap can be missed."]}, "run_times": {"this_property": ["The learned potential PET-OMat, first guess at the structure, which DFT may not use (48 atoms): 13 s on 4 vCPUs (AMD EPYC).", "The learned potential PET-OMat, screening and relaxations of candidate slabs, 4 runs: from 94 s (at most 112 atoms, 1 face) to 6.8 min (at most 200 atoms, 8 faces) on 16 vCPUs (Intel Xeon), summing to 13 min.", "r²SCAN+U relaxation in a fixed cell, 4 runs (cell with vacuum): from 19 min (96 atoms, 20 k-points, 5 steps) to 53 min (144 atoms, 10 k-points, 6 steps) on 32 vCPUs, summing to 2.2 h.", "r²SCAN+U relaxation in a fixed cell (96 atoms, 25 k-points, cell with vacuum, 9 steps): 28 min on 16 vCPUs (AMD EPYC).", "r²SCAN+U single point, 6 runs: from 4.3 min (48 atoms, 456 k-points) to 22 min (96 atoms, 64 k-points, cell with vacuum) on 32 vCPUs, summing to 83 min.", "r²SCAN+U single point, 2 runs (48 atoms): 93 s (448 k-points) and 7.2 min (432 k-points) on 16 vCPUs (AMD EPYC).", "Together these used 129 vCPU-hours.", "These runs were for 5 cuts of its faces together."]}}